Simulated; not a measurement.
{"what": "The passage of one Na atom through monolayer 1H-WSe₂ with two neighbouring empty Se columns.", "series": ["Metals through monolayer 1H-WSe₂ with two neighbouring empty Se columns (the metal changes)", "Na through openings in monolayer 1H-WSe₂ (the opening changes)"], "method": "Plane-wave PAW DFT in our DFT code, with a smooth cutoff about 450 eV, Gaussian smearing of 0.01 eV, a dipole correction and a search for lower electronic states at each minimum and top. Structures, and every value that names no other method, are from r²SCAN+rVV10 on Γ alone, at its own lattice constant. The values of HSE06+rVV10, rev-vdW-DF2, RPBE are single points at those structures, and not their own minima or saddles. HSE06's rVV10 has our DFT code's own fitted damping. RPBE has no dispersion. Each value under energies includes the change that r²SCAN+rVV10 gave on a Γ-centred 3×3 k-mesh. The periodic cell is neutral, with one guest, and the sheet free-standing, with no substrate, metal film or field. Energies are static, with no zero-point or thermal terms, and with collinear spin and no spin–orbit coupling.", "search": "The learned potential PET-MAD-S 1.6 proposed the structures: it dropped the atom on up to ten spots of each face (or of one, where they're alike) and put it at 16 random places in the sheet, all within 3.1 Å of the defect's middle, and relaxed 14 ways through, of which 1 had its minima relaxed in DFT. The minima and tops given here were then relaxed in r²SCAN+rVV10, with every atom free and the cell fixed, the tops by a climbing elastic band. The atom was also dropped into the widest channel in r²SCAN+rVV10 itself. The path is the lowest over all those hops, which may be joined through copies by symmetry. Hops that looked far lower than the highest weren't climbed. No path was tried on which the atom stays behind in place of one of the sheet's, so a lower route may exist. The landings and the path were chosen on the coarser k-mesh. In choosing the deepest minimum, two more within 0.15 eV of the lowest were also compared on the finer one.", "lab_check": "The barriers are unchecked, as we found no measured one for a metal's passage through a known opening. Against related measurements, mostly on supported sheets or bulk crystals, r²SCAN+rVV10 missed two of our marks. Taking a top under the free atom's energy plus 0.3 eV as passable, it gave 4 of 5 reported outcomes (3 of them inferred with DFT's help), but not the only one that was blocked, Au at bilayer silica. For K on graphene it gave a binding 46% (0.46 eV) stronger, and a height just over 7% lower, than those on graphite, against marks of 25% and 7%. It met our marks on 6 bond lengths in graphene's holes (1.2% off on average; 4 are EXAFS fits of N-doped carbon powders) and on adatoms' sites and magnetism (5 of 6 right, but not Co's site).", "known_errors": "The search can miss a lower path or minimum. A second one, with other random starts and twice the effort, moved 5 of 58 random cases' barriers by over 0.1 eV: one down by 0.4 eV (53%), and four up by 8 to 14%. Another learned potential led DFT to a barrier over 0.1 eV lower in 2 of 27 (by 4 to 5%), and to such a deeper minimum in 1 of 28 (by 7% of its binding). Cells about twice as large moved 10 barriers by 0.05 eV on average (1.5% of their mean, but 45% of the smallest), and their binding energies by up to 7%, though the cases that depend most on the k-mesh weren't among them. In 4 cases VASP, on the same structures, differed by up to 0.02 eV in the barrier (at most 8%) and up to 0.13 eV in the binding energy (29% of that one).", "definitions": "A minimum counts if the guest has pulled none of the sheet's atoms from its place and lies within 3.9 Å of the defect's axis, or else only where no other was found. A landing is the lowest such one that an atom dropped from that side relaxed into, which can lie within the sheet, or at which the proposed paths stopped at over 2.2 Å from the middle on that side, if the way from there has the same top. A barrier is the path's top over that landing, so it leaves out the energy to get away again afterwards. The binding energy is the free atom's and the empty sheet's, less that of the deepest minimum that counts, which needn't lie on the path. A height is over the sheet's middle plane, as that lies about the atom. The solid metal is bcc Na.", "empty_sheet": {"cell": "W27Se50", "unstrained_lattice_constant_A": 3.299, "faces_are_alike": true, "widest_straight_channel_radius_to_the_nuclei_A": 1.65, "cell_moment_muB": {"r²SCAN+rVV10": 0.0, "HSE06+rVV10": 0.0, "rev-vdW-DF2": 0.0, "RPBE": 0.0}, "highest_filled_and_lowest_empty_level_from_the_upper_vacuum_eV": {"r²SCAN+rVV10": [-5.37, -4.51], "HSE06+rVV10": [-5.61, -4.37]}, "about": "This is the lowest form that was found from starts near the plain cut. One whose atoms have hopped to other sites could be lower.", "largest_move_as_the_opening_relaxed_A": 0.38}, "free_atom_moment_muB": {"r²SCAN+rVV10": 1.0, "HSE06+rVV10": 1.0, "rev-vdW-DF2": 1.0, "RPBE": 1.0}, "outcome": "In r²SCAN+rVV10 the opening holds the atom 1.5 eV more tightly than the perfect sheet does, so getting away costs more than passing.", "energies": {"barrier_from_above_eV": {"r²SCAN+rVV10": 1.31, "HSE06+rVV10": 1.11, "rev-vdW-DF2": 1.58, "RPBE": 1.74}, "binding_energy_eV": {"r²SCAN+rVV10": 2.33, "HSE06+rVV10": 2.4, "rev-vdW-DF2": 1.99, "RPBE": 1.72}, "top_over_the_free_atom_eV": {"r²SCAN+rVV10": -1.03, "HSE06+rVV10": -1.28, "rev-vdW-DF2": -0.41, "RPBE": 0.02}, "deepest_minimum_over_the_solid_metal_eV": {"r²SCAN+rVV10": -1.2}, "top_over_the_solid_metal_eV": {"r²SCAN+rVV10": 0.11}, "deepest_minimum_over_an_adatom_on_the_perfect_sheet_eV": {"r²SCAN+rVV10": -1.53, "HSE06+rVV10": -1.67, "rev-vdW-DF2": -1.47, "RPBE": -1.55}, "top_over_an_adatom_on_the_perfect_sheet_eV": {"r²SCAN+rVV10": -0.23, "HSE06+rVV10": -0.55, "rev-vdW-DF2": 0.11, "RPBE": 0.19}}, "agreement": {"barrier_from_above": "The 4 functionals span 0.63 eV (48% of r²SCAN+rVV10's value), and agree on the sign.", "binding_energy": "The 4 functionals span 0.68 eV (29% of r²SCAN+rVV10's value), and agree on the sign.", "top_over_the_free_atom": "The 4 functionals span 1.30 eV (126% of r²SCAN+rVV10's value), and differ in sign."}, "rates": {"about": "log₁₀ of the passages a second of an atom at the upper landing, by Arrhenius's law with an assumed, and not calculated, attempt frequency of 10¹³ per second. It leaves out getting away on the far side, and the atom's leaving by easier ways.", "at_100_C": {"r²SCAN+rVV10": -4.7, "HSE06+rVV10": -2.0, "rev-vdW-DF2": -8.3, "RPBE": -10.5, "spread_in_decades": 8.5}, "at_400_C": {"r²SCAN+rVV10": 3.2, "HSE06+rVV10": 4.7, "rev-vdW-DF2": 1.2, "RPBE": 0.0, "spread_in_decades": 4.7}}, "landing_from_above": {"height_A": 2.83, "nearest_neighbours_A": {"Se": [3.22], "W": [3.23, 3.27, 3.47]}, "guest_hirshfeld_moment_muB": 0.0, "guest_bader_charge_e": 0.88, "largest_move_of_a_sheet_atom_A": 0.2, "cell_moment_muB": {"r²SCAN+rVV10": 1.0, "HSE06+rVV10": 1.0, "rev-vdW-DF2": 1.0, "RPBE": 1.0}, "highest_filled_and_lowest_empty_level_from_the_upper_vacuum_eV": {"r²SCAN+rVV10": [-4.62, -4.14], "HSE06+rVV10": [-4.91, -4.01]}}, "top_of_the_path": {"height_A": -0.0, "nearest_neighbours_A": {"W": [2.83, 2.86, 3.03, 3.4]}, "guest_hirshfeld_moment_muB": 0.04, "guest_bader_charge_e": 0.81, "sheet_bonds_opened": ["Se–W from 2.67 to 5.69 Å", "Se–W from 2.67 to 5.68 Å"], "sheet_bonds_made": ["Se–W from 3.69 to 2.53 Å", "Se–W from 3.69 to 2.53 Å", "Se–W from 4.32 to 2.70 Å", "Se–W from 4.32 to 2.70 Å"], "largest_move_of_a_sheet_atom_A": 1.68, "cell_moment_muB": {"r²SCAN+rVV10": 1.0, "HSE06+rVV10": 1.0, "rev-vdW-DF2": 1.0, "RPBE": 1.0}, "highest_filled_and_lowest_empty_level_from_the_upper_vacuum_eV": {"r²SCAN+rVV10": [-4.74, -4.41], "HSE06+rVV10": [-5.0, -4.3]}, "energy_of_bending_the_sheet_alone_eV": 0.72}, "path": {"about": "From above to below, in r²SCAN+rVV10, without the finer mesh. Energies count from the landing from above, and the images' include the smearing's entropy.", "steps": [{"minimum_eV": 0.0, "height_A": 2.83, "nearest_neighbours_A": {"Se": [3.22], "W": [3.23, 3.27, 3.47]}}, {"hop": "climbed", "top_eV": 0.25, "images_height_A": [2.83, 2.84, 2.84, 2.84, 2.86], "images_eV": [0.0, 0.03, 0.17, 0.25, 0.23], "images_cell_moment_muB": [1.0, 1.0, 1.0, 1.0, 1.0]}, {"minimum_eV": 0.23, "height_A": 2.86, "nearest_neighbours_A": {"Se": [3.15, 3.17, 3.21], "W": [3.24, 3.26]}}, {"hop": "climbed", "top_eV": 0.44, "images_height_A": [2.86, 2.82, 2.78, 2.83, 2.99], "images_eV": [0.23, 0.21, 0.12, 0.44, 0.09], "images_cell_moment_muB": [1.0, 1.0, 1.0, 1.0, 1.0], "its_dips_relaxed": [{"minimum_eV": 0.1, "height_A": 2.75, "nearest_neighbours_A": {"Se": [3.06], "W": [3.16, 3.27]}}]}, {"minimum_eV": 0.09, "height_A": 2.99, "nearest_neighbours_A": {"Se": [2.88, 2.98, 3.05], "W": [3.23, 3.36]}}, {"hop": "climbed", "top_eV": 0.58, "images_height_A": [2.99, 3.18, 3.45, 3.72, 3.74, 3.59, 3.31, 2.94, 2.74], "images_eV": [0.09, 0.16, 0.33, 0.54, 0.58, 0.53, 0.39, 0.23, 0.19], "images_cell_moment_muB": [1.0, 1.0, 1.0, 1.0, 1.0, 1.0, 1.0, 1.0, 1.0]}, {"minimum_eV": 0.19, "height_A": 2.74, "nearest_neighbours_A": {"Se": [2.82, 3.0, 3.0], "W": [3.2]}}, {"hop": "climbed", "top_eV": 1.23, "images_height_A": [2.74, 2.26, 1.85, 1.03, -0.0, -0.96, -1.84, -2.26, -2.74], "images_eV": [0.19, 0.82, 0.83, 1.06, 1.23, 1.08, 0.83, 0.82, 0.19], "images_cell_moment_muB": [1.0, 1.0, 1.0, 1.0, 1.0, 1.0, 1.0, 1.0, 1.0]}, {"minimum_eV": 0.19, "height_A": -2.74, "nearest_neighbours_A": {"Se": [2.82, 3.0, 3.0], "W": [3.2]}}, {"hop": "a copy of another by symmetry", "top_eV": 0.58, "images_height_A": [-2.74, -2.94, -3.31, -3.59, -3.74, -3.72, -3.45, -3.18, -2.99], "images_eV": [0.19, 0.23, 0.39, 0.53, 0.58, 0.54, 0.33, 0.16, 0.09], "images_cell_moment_muB": [1.0, 1.0, 1.0, 1.0, 1.0, 1.0, 1.0, 1.0, 1.0]}, {"minimum_eV": 0.09, "height_A": -2.99, "nearest_neighbours_A": {"Se": [2.88, 2.98, 3.05], "W": [3.23, 3.36]}}, {"hop": "climbed", "top_eV": 0.44, "images_height_A": [-2.99, -2.82, -2.79, -2.82, -2.86], "images_eV": [0.09, 0.44, 0.14, 0.19, 0.23], "images_cell_moment_muB": [1.0, 1.0, 1.0, 1.0, 1.0], "its_dips_relaxed": [{"minimum_eV": 0.1, "height_A": -2.75, "nearest_neighbours_A": {"Se": [3.06], "W": [3.17, 3.27]}}]}, {"minimum_eV": 0.23, "height_A": -2.86, "nearest_neighbours_A": {"Se": [3.15, 3.17, 3.21], "W": [3.24, 3.26]}}, {"hop": "a copy of another by symmetry", "top_eV": 0.25, "images_height_A": [-2.86, -2.84, -2.84, -2.84, -2.83], "images_eV": [0.23, 0.25, 0.17, 0.03, 0.0], "images_cell_moment_muB": [1.0, 1.0, 1.0, 1.0, 1.0]}, {"minimum_eV": 0.0, "height_A": -2.83, "nearest_neighbours_A": {"Se": [3.22], "W": [3.23, 3.27, 3.47]}}], "crosses_this_far_from_the_axis_A": 3.5}, "structures": {"about": "Cartesian positions in Å, from r²SCAN+rVV10, of the guest and of 24 of the sheet's atoms about its way.", "cell": [[14.846, 8.572, 0.0], [-14.846, 8.572, 0.0], [0.0, 0.0, 17.0]], "empty": ["W 4.07 -3.30 0.00", "W 2.13 -0.62 0.00", "Se 3.93 -1.40 1.64", "Se 3.93 -1.40 -1.64", "W 5.68 -0.47 0.00", "W -0.66 -0.38 0.00", "W -2.23 2.23 0.00", "Se -2.43 4.16 1.64", "Se -2.43 4.16 -1.64", "W 0.53 2.15 0.00", "Se 2.18 1.26 1.67", "Se 2.18 1.26 -1.67", "W -0.82 5.17 0.00", "Se 0.76 4.10 1.64", "Se 0.76 4.10 -1.64", "W 3.99 2.30 0.00", "Se 5.69 1.42 1.65", "Se 5.69 1.42 -1.65", "W 2.43 5.15 0.00", "Se 4.08 4.21 1.65", "Se 4.08 4.21 -1.65", "W 0.82 -3.04 0.00", "Se -2.17 -1.25 1.72", "Se -2.17 -1.25 -1.72"], "landing_from_above": ["Na -0.82 1.40 2.82", "W 4.07 -3.30 0.00", "W 2.15 -0.61 0.01", "Se 3.95 -1.40 1.65", "Se 3.94 -1.40 -1.64", "W 5.69 -0.47 0.01", "W -0.57 -0.56 -0.03", "W -2.19 2.28 -0.01", "Se -2.42 4.19 1.64", "Se -2.42 4.19 -1.65", "W 0.51 2.24 0.00", "Se 2.19 1.28 1.67", "Se 2.18 1.27 -1.65", "W -0.82 5.21 0.00", "Se 0.76 4.15 1.66", "Se 0.76 4.14 -1.65", "W 3.99 2.31 0.01", "Se 5.69 1.42 1.66", "Se 5.68 1.42 -1.65", "W 2.44 5.17 0.00", "Se 4.08 4.23 1.66", "Se 4.08 4.22 -1.65", "W 0.79 -3.05 -0.01", "Se -2.18 -1.30 1.69", "Se -2.20 -1.30 -1.71"], "top_of_the_path": ["Na 2.87 1.97 0.00", "W 4.05 -3.25 0.00", "W 2.01 -0.93 0.00", "Se 3.91 -1.29 1.66", "Se 3.91 -1.29 -1.66", "W 5.73 -0.49 0.00", "W -0.53 -0.87 0.00", "W -2.35 2.54 0.00", "Se -2.43 4.31 1.72", "Se -2.43 4.31 -1.72", "W 0.03 2.26 0.00", "Se 0.72 0.49 1.73", "Se 0.72 0.49 -1.73", "W -0.82 5.21 0.00", "Se 0.79 4.08 1.63", "Se 0.79 4.08 -1.63", "W 5.47 3.10 0.00", "Se 5.96 1.35 1.71", "Se 5.96 1.35 -1.71", "W 2.39 5.34 0.00", "Se 4.06 4.38 1.66", "Se 4.06 4.39 -1.66", "W 0.82 -3.25 0.00", "Se -2.32 -1.39 1.69", "Se -2.32 -1.39 -1.69"]}, "run_times": ["relaxation with r²SCAN+rVV10 in our DFT code (3 atoms): 8 s on 8 vCPUs (AMD EPYC).", "starting structures, relaxed by the learned potential PET-MAD-S 1.6 (77 atoms): 65 s on 4 vCPUs (AMD EPYC).", "r²SCAN+rVV10 relaxations in our DFT code, with searches for lower electronic states, 26 runs (77 to 78 atoms): 145 to 517 s each on 16 vCPUs (AMD EPYC, Intel Xeon, Intel Xeon 6975P-C, Intel Xeon Platinum 8488C).", "a search for resting places and paths, by the learned potential PET-MAD-S 1.6 (78 atoms): 1,336 s on 8 vCPUs (Intel Xeon).", "r²SCAN+rVV10 climbing elastic band in our DFT code, with a search for lower electronic states at its top, 5 runs (78 atoms): 955 to 2,329 s each on 16 vCPUs (AMD EPYC, Intel Xeon).", "single points in our DFT code, with searches for lower electronic states, by r²SCAN+rVV10, rev-vdW-DF2, RPBE, 6 runs (1 to 78 atoms): 30 to 1,290 s each on 16 vCPUs (AMD EPYC, Intel Xeon, Intel Xeon 6975P-C).", "HSE06+rVV10 single point in our DFT code, started from r²SCAN+rVV10's, with searches for lower electronic states, 2 runs (78 atoms): 35 to 50 s each on one H100.", "single points in our DFT code, with searches for lower electronic states, by r²SCAN+rVV10 (77 atoms): 157 s on 16 vCPUs (AMD EPYC).", "HSE06+rVV10 single point in our DFT code, started from r²SCAN+rVV10's, with searches for lower electronic states, 2 runs (1 to 77 atoms): 17 to 48 s each on one H200.", "r²SCAN+rVV10 relaxation of the solid metal in our DFT code (1 atoms): 9 s on 8 vCPUs (AMD EPYC)."]}